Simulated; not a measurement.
{"formula": "BaRu(BO3)2", "space_group": "R-3", "property": "band gap", "method": {"name": "HSE06, without phonons or spin–orbit coupling", "program": "dft", "known_error": "In our one test on a magnet of a 4d or 5d metal HSE06's gap was about 2 eV wider than the measured one, and in 44 magnetic insulators of 3d metals it missed by 0.7 eV on average."}, "notes": ["Whether the gap is direct is judged in the zone of the magnetic cell, which is twice as large as the crystal's primitive cell and folds its bands.", "The remaining notes are on the crystal's structure and ground state.", "r²SCAN can choose the wrong magnetic order, or give one to a crystal that really has none."], "caution": "Some of these results are doubtful; see the notes after them.", "structure": {"cell": {"a": 5.014, "c": 17.075}, "sites": [["Ba", "3a", 0, 0, 0], ["Ru", "3b", 0, 0, 0.5], ["B", "6c", 0, 0, 0.2288], ["O", "18f", 0.0296, 0.4406, 0.9009]], "relaxed_in": "r²SCAN", "starting_structure": "a calculated one from the Alexandria database"}, "values": {"band_gap_eV": 1.92, "gap_type": "indirect", "least_direct_gap_eV": 2.1}, "ground_state": {"method": "r²SCAN", "program": "dft", "energy_above_hull_meV_per_atom": 71, "band_gap_eV": 0.33, "magnetic_order": "antiferromagnetic", "kind_of_order_is_decided_in_this_method": false}, "notes_on_the_results": {"notes": ["HSE06 can hold up moments and open a false gap in a compound of a 4d or 5d metal that is really a metal, as many ruthenates and molybdates are.", "The remaining notes are on the crystal's structure and ground state.", "The magnetic order is undecided, since the lowest states are too close to rank with confidence.", "The gap depends on the order: in r²SCAN and on the same k-points, another state, with a net moment of 2.0 μB per formula unit, has a gap that is 0.07 eV narrower.", "The ground state leaves out spin–orbit coupling, which is strong on Ru, and can change or remove the moments, and with them the order and any gap."]}, "run_times": {"this_property": ["HSE06 single point with band energies (20 atoms, 32 k-points, bands at 4 k-points, spin-polarised): 45 s on 16 vCPUs (AMD EPYC)."]}}